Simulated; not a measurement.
{"formula": "BaCrN2", "space_group": "Cmce", "property": "band gap", "method": {"name": "HSE06, without phonons or spin–orbit coupling", "program": "dft", "known_error": "In our tests on 44 magnetic insulators of 3d metals, HSE06 missed the measured gap, mostly an edge of absorption, by 0.7 eV on average, and was usually too wide."}, "notes": ["Whether the gap is direct is judged in the zone of the magnetic cell, which is twice as large as the crystal's primitive cell and folds its bands.", "HSE06 can open a false gap in a magnetic chalcogenide, pnictide or intermetallic compound of V, Cr, Fe, Co or Ni that is really a metal, or make a real gap far too wide: in one of our tests three times the measured one.", "The remaining notes are on the crystal's structure and ground state.", "r²SCAN can give a metal moments that are too large, or that the real one lacks, and can choose the wrong order."], "caution": "The crystal's structure or ground state is in some doubt; see the notes after the results.", "values": {"band_gap_eV": 0.75, "gap_type": "direct", "least_direct_gap_eV": 0.75}, "structure": {"cell": {"a": 5.81, "b": 11.467, "c": 7.795}, "sites": [["Ba", "8f", 0, 0.1619, 0.067], ["Cr", "8f", 0, 0.0525, 0.6374], ["N", "8e", 0.25, 0.4007, 0.25], ["N", "8f", 0, 0.107, 0.4127]], "relaxed_in": "r²SCAN", "starting_structure": "a calculated one from the Materials Project"}, "ground_state": {"method": "r²SCAN", "program": "dft", "energy_above_hull_meV_per_atom": 29, "band_gap_eV": 0.0, "magnetic_order": "antiferromagnetic"}, "notes_on_the_results": {"notes": ["The structure was relaxed as a metal's, since r²SCAN leaves it no gap.", "The remaining notes are on the crystal's structure and ground state.", "The ground state's bands, in r²SCAN, touch or overlap only slightly, and that functional can close a real gap."]}, "run_times": {"this_property": ["HSE06 single point with band energies, 3 runs (32 atoms, 32 k-points, spin-polarised): from 92 s (bands at 4 k-points) to 1.8 min (bands at 3 k-points) on 32 vCPUs (AMD EPYC), summing to 5.0 min.", "PBEsol+U single point, 4 runs (32 atoms, 8 k-points, spin-polarised): 13 to 21 s each on 4 vCPUs (AMD EPYC), summing to 66 s.", "PBEsol+U search for the lowest filling of the orbitals (32 atoms, 8 k-points, spin-polarised, light settings): 4.4 min on 4 vCPUs (AMD EPYC).", "Together these used 3.0 vCPU-hours."]}}